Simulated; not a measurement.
{"formula": "Li2CaGeO4", "space_group": "I-42m", "property": "doping limits", "method": {"name": "r²SCAN supercells of the charged native defects, at one k-point, corrected for their size, and set against HSE06's band edges", "program": "VASP 6.6.1, with our DFT code for the band edges and the permittivity, and pydefect 0.10.1 for the correction", "known_error": "Where two crystals' limits differed by 0.75 eV or more, the one with the lower value had reached the higher measured carrier density in 26 of 26 p-type pairs, mostly against three oxides, and 36 of 47 n-type ones, and in wide gaps the limits can be too hopeful by 0.7 eV or more."}, "notes": ["The limits are from vacancies of Li, Ca, Ge and O; the vacancy of a whole GeO₄ ion; interstitial Li, Ca, Ge and O; the antisites O on Li, O on Ca, O on Ge, Li on O, Ca on O, Ca on Li, Ge on O, Ge on Li, Ge on Ca, Li on Ca, Li on Ge and Ca on Ge. Net charges are in brackets, with any spin. With its electrons paired, each is taken at its usual charges, or, if it has none, at growing charges of both signs, up to one that is too great for it, and beyond 4 only as far as its ions' full charges lead. Unpaired electrons are tried where one of those states has a level for them. A listed state needn't be the defect's stable one anywhere in the gap, and at a high charge may include carriers that the host traps beside it. No molecular ion was calculated as an interstitial. The supercell has 64 atoms, and its images lie 9.8 Å apart. There, at one mean-value k-point, away from Γ, VASP relaxed 112 defect structures with PBEsol, and then, with r²SCAN, each defect's best at each charge that it held. A relaxation stops, often at its first step in the second functional, once it is predicted to gain under 4 meV more in the first or 8 meV in the second, and that gain is counted. One that runs out of steps may have up to 50 meV left. The size correction (after Kumagai and Oba) uses a static permittivity of 8.2 to 12.1 by axis.", "A limit is the Fermi level at which the first of these native defects costs nothing, and says nothing of whether a dopant dissolves or is shallow.", "The remaining notes are on the crystal's structure and ground state.", "The gap in r²SCAN is typically 20 to 30% too narrow, by our tests."], "caution": "Some of these results are doubtful; see the notes after them.", "structure": {"cell": {"a": 5.124, "c": 6.583}, "sites": [["Li", "4d", 0, 0.5, 0.25], ["Ca", "2a", 0, 0, 0], ["Ge", "2b", 0, 0, 0.5], ["O", "8i", 0.2019, 0.2019, 0.3508]], "relaxed_in": "r²SCAN", "starting_structure": "a measured one from the Crystallography Open Database"}, "values": {"host_band_gap_eV": 6.17, "p_type_limit_above_valence_band_eV": 0.85, "n_type_limit_below_conduction_band_eV": 1.29, "growth_for_these_limits": "the best for each doping"}, "ground_state": {"method": "r²SCAN", "program": "our DFT code", "energy_above_hull_meV_per_atom": 0, "magnetic_order": "none"}, "notes_on_the_results": {"notes": ["Aligned by the mean electrostatic potential, HSE06's valence-band top lies 0.83 eV below r²SCAN's, and its conduction-band bottom 0.25 eV above r²SCAN's, whose gap is 5.09 eV with the supercell's settings. The chemical potentials are bounded by the crystal's competing phases, calculated in our DFT code with r²SCAN at 0 K, and by O₂ at 1000 K and 1 bar, with free energies from CODATA and the NIST-JANAF tables. Any lower form of its own formula is ignored.", "p-type limit: 0.85 eV, counted from the valence-band top into the gap. With the Fermi level there, interstitial Li (+) and Ge on Li (3+) cost nothing. This is in the growth that favours p-type doping most, with chemical potentials, counted from the elements at 0 K, of −2.69 eV for Li, −5.41 eV for Ca, −4.40 eV for Ge and −1.10 eV for O, in equilibrium with O₂ gas at 1000 K and 1 bar and solid Ca₂GeO₄ from the Materials Project.", "In that growth, with the Fermi level at the valence-band top, the formation energies, in the order in which the donors would pin it, are −0.85 eV for interstitial Li (+), −2.56 eV for Ge on Li (3+), −0.74 eV for Ca on Li (+), −2.41 eV for the GeO₄ vacancy (4+), −1.19 eV for the O vacancy (2+), −0.95 eV for interstitial Ca (2+), −1.80 eV for interstitial Ge (4+), −0.17 eV for Ca on O (4+), −0.06 eV for Li on O (3+), 0.02 eV for the GeO₄ vacancy (3+, spin 1/2), 0.15 eV for Ge on Li (2+, spin 1/2), 0.23 eV for Ge on Ca (2+), 2.53 eV for Ge on O (4+), 1.35 eV for Li on O (2+, spin 1/2), 2.56 eV for Ca on O (3+, spin 1/2), 0.96 eV for the O vacancy (+, spin 1/2), 2.90 eV for O on Li (2+, spin 1/2), 4.64 eV for Ge on O (3+, spin 1/2), 3.54 eV for interstitial Ge (2+), 4.38 eV for O on Ge (2+, spin 1), 4.77 eV for Ca on O (2+), 5.49 eV for O on Ca (2+), 5.66 eV for Ge on O (2+), 2.86 eV for Ge on Li (+), 2.91 eV for Ge on Ca (+, spin 1/2), 3.24 eV for O on Li (+), 3.52 eV for Li on O (+), 4.75 eV for O on Ge (+, spin 1/2), 5.67 eV for O on Ca (+, spin 1/2), 7.68 eV for interstitial Ge (+, spin 1/2) and 9.31 eV for Ge on O (+, spin 1/2). For interstitial Ge (3+) and a lower form of Ge on O (3+, spin 1/2) there is only a rough estimate from PBEsol, by which each would pin the Fermi level later. Interstitial Li (+) has 4 O at 1.96 Å and 2 Li at 2.13 Å.", "n-type limit: 1.29 eV, counted from the conduction-band bottom into the gap. With the Fermi level there, the Li vacancy (−) and Li on Ca (−) cost nothing. This is in the growth that favours n-type doping most, with chemical potentials, counted from the elements at 0 K, of −1.47 eV for Li, −3.03 eV for Ca, 0.00 eV for Ge and −3.41 eV for O, in equilibrium with elemental Ge and solid CaO from the Materials Project.", "In that growth, with the Fermi level at the conduction-band bottom, the formation energies, in the order in which the acceptors would pin it, are −1.29 eV for the Li vacancy (−), −1.29 eV for Li on Ca (−), −2.40 eV for the Ca vacancy (2−), −2.22 eV for Li on Ge (3−), −0.86 eV for Ca on Ge (2−), −1.16 eV for O on Li (3−), −1.19 eV for the Ge vacancy (4−), −0.35 eV for interstitial O (2−), −0.69 eV for O on Ca (4−), −0.92 eV for O on Ge (6−), 0.43 eV for O on Ca (3−, spin 1/2), 0.72 eV for O on Ge (5−, spin 1/2), 0.80 eV for Li on Ge (2−, spin 1/2), 1.68 eV for O on Ge (4−), 1.33 eV for the Ge vacancy (3−, spin 1/2), 1.39 eV for O on Li (2−, spin 1/2), 3.95 eV for Ge on O (4−), 3.34 eV for Li on O (3−), 3.38 eV for Ge on O (3−, spin 1/2), 2.37 eV for O on Ca (2−), 4.11 eV for O on Ge (3−, spin 1/2), 2.74 eV for Ge on O (2−), 3.63 eV for Li on O (2−, spin 1/2), 2.34 eV for interstitial O (−, spin 1/2), 3.06 eV for Ca on Ge (−, spin 1/2), 6.28 eV for O on Ge (2−), 3.53 eV for Li on O (−), 3.85 eV for Ge on O (−, spin 1/2), 3.98 eV for O on Li (−), 6.14 eV for O on Ca (−, spin 1/2) and 9.80 eV for O on Ge (−, spin 1/2). Where a defect costs more at a greater charge, by these energies it never takes that charge with the Fermi level in the gap. For a lower form of O on Ge (6−) and a lower form of Li on O (3−) there is only a rough estimate from PBEsol, by which each would pin the Fermi level later. Around the Li vacancy (−), its 4 nearest O (at first 1.96 Å away) move about 0.1 Å outwards.", "HSE06 often falls short in a gap this wide. DD-RSH-CAM, a hybrid whose exact exchange follows the crystal's screening in r²SCAN, puts the band edges 8.2 eV apart, by our DFT code and without spin–orbit coupling. In oxides that is often 0.5 eV or more too wide. With its edges in place of HSE06's, the same defects would give a p-type limit of 2.30 eV and an n-type limit of 1.87 eV. In our tests on four oxides and nitrides, published n-type limits lay within about 0.2 eV of DD-RSH-CAM's, and three p-type ones between the two hybrids'.", "O on Li (3+), O on Ca (4+), O on Ca (3+), O on Ge (4+), O on Ge (3+), Ge on O (6+) and Ge on O (5+) are left out, since each doesn't hold that charge here, and takes electrons from the valence band or from distant atoms. Ca on O (2−) and Ca on O (−) are left out, since each doesn't hold that charge here, and gives electrons to the conduction band or to distant atoms. Whether a defect holds a charge was tested only in PBEsol or r²SCAN, so a state that is left out might be held with the Fermi level between r²SCAN's band edge and HSE06's."]}, "run_times": {"this_property": ["Our DFT code, r²SCAN single point (8 atoms, 5×5×5 k-mesh): 5 s on 4 vCPUs (AMD EPYC).", "Our DFT code, HSE06 single point with band energies (8 atoms, 75 k-points, bands at 3 k-points): 18 s on 16 vCPUs (AMD EPYC).", "Our DFT code, r²SCAN single point with band energies (8 atoms, 6×6×6 k-mesh, bands at 4 k-points): 7 s on 4 vCPUs (AMD EPYC).", "Our DFT code, r²SCAN DFPT Γ-point phonons, permittivity and Born charges with their ground state (8 atoms, 5×5×5 k-mesh, further k-points of its own for the field's response): 22 s on 4 vCPUs (AMD EPYC).", "pydefect, finite-size charge corrections, 175 runs: 1 to 3 s each on 4 vCPUs, summing to 7.2 min.", "Our DFT code, r²SCAN DFPT permittivity and Born charges with their ground state (8 atoms, 5×5×5 k-mesh, further k-points of its own for the field's response): 6 s on 4 vCPUs (AMD EPYC 9R45).", "Our DFT code, RPA@r²SCAN dielectric matrix at one q-point with its ground state (8 atoms, 2×2×2 k-mesh, 776 empty bands, 150 eV screening cutoff): 6 s on 4 vCPUs (AMD EPYC).", "Our DFT code, DD-RSH-CAM single point (8 atoms, 75 k-points): 8 s on 16 vCPUs (AMD EPYC).", "Our DFT code, DD-RSH-CAM's screened stand-in single point with band energies (8 atoms, 75 k-points, bands at 3 k-points): 21 s on 16 vCPUs (AMD EPYC).", "Its runs, timed or not, include those on the perfect crystal, and any on an element, but not those behind its hull of competing phases."]}}